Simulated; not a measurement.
{"formula": "Ag2MgMnCl6", "space_group": "R3", "property": "relaxed structure and formation energy", "method": {"name": "r²SCAN+U (U = 1.7 eV on Mn)", "program": "dft", "known_error": "On oxides and halides with a U in our tests, it missed measured formation enthalpies by 0.03 eV per atom and volumes by 1% on average. Its competing phases and elements may have used any of our builds. Put on one zero, their energies agreed within 0.13 meV per atom in nine of ten, but about one magnetic run in fifty ended in another state."}, "notes": ["A learned potential took the relaxation's first steps, and DFT finished it. No distortion of lower symmetry was looked for, except any that an order of spins or orbitals brings, so the crystal may be unstable against one.", "The hull is built from a list of measured and predicted phases of these elements, in the same method. Most of those were relaxed by a learned potential and then loosely by DFT, which in a few left the potential's cell as it was.", "The energies of the metals with a U, and of O₂, F₂ and Cl₂, each have a shift that is fitted to measured formation enthalpies.", "A label such as Ag1 counts that element's sites, in the structure's order.", "The formation energy is relative to fcc Ag, hcp Mg, Mn's fitted energy and Cl₂'s fitted energy.", "Our list of phases has no other structure of this formula, so none was compared.", "Its gap is called direct or indirect in the zone of the magnetic cell, which is twice as large as the crystal's primitive cell and folds its bands.", "In our tests on five chlorides and bromides, the gap in r²SCAN with a U was up to 1.5 eV too narrow.", "r²SCAN+U can choose the wrong magnetic order, or give one to a crystal that really has none."], "structure": {"cell": {"a": 6.648, "c": 17.331}, "sites": [["Ag", "3a", 0, 0, 0], ["Ag", "3a", 0, 0, 0.4983], ["Mg", "3a", 0, 0, 0.7158], ["Mn", "3a", 0, 0, 0.2164], ["Cl", "9b", 0.0479, 0.3369, 0.7943], ["Cl", "9b", 0.0503, 0.7074, 0.2951]], "relaxed_in": "r²SCAN+U (U = 1.7 eV on Mn)", "before_relaxation": {"source": "a calculated one from the Alexandria database", "space_group": "R3", "cell": {"a": 6.679, "c": 17.493}, "sites": [["Ag", "3a", 0, 0, 0], ["Ag", "3a", 0, 0, 0.4949], ["Mg", "3a", 0, 0, 0.7159], ["Mn", "3a", 0, 0, 0.2175], ["Cl", "9b", 0.0499, 0.338, 0.7954], ["Cl", "9b", 0.0502, 0.7097, 0.2955]]}}, "values": {"formation_energy_eV_per_atom": -1.362, "energy_above_hull_meV_per_atom": 26, "band_gap_eV": 3.48, "gap_is_direct": true, "least_direct_gap_eV": 3.48, "density_g_per_cm3": 3.81, "volume_Å3_per_atom": 22.11, "magnetic_order": "antiferromagnetic", "kind_of_order_is_decided_in_this_method": true, "net_moment_μB_per_formula_unit": 0.0, "dimensions_of_bonding": 3, "is_polar": true, "nearest_neighbours_Å": {"Mg–Cl": 2.5, "Mn–Cl": 2.53, "Ag–Cl": 2.6}, "neighbours": {"Ag1": "6 Cl (3 at 2.60 and 3 at 3.02 Å) [AgCl₆ octahedron, uneven bonds, angles 72 to 114°]", "Ag2": "6 Cl (3 at 2.60 and 3 at 3.04 Å) [AgCl₆ octahedron, uneven bonds, angles 71 to 114°]", "Mg": "6 Cl (3 at 2.50 and 3 at 2.53 Å) [MgCl₆ octahedron]", "Mn": "6 Cl (3 at 2.53 and 3 at 2.57 Å) [MnCl₆ octahedron]", "Cl1": "1 Mg at 2.50 Å, 1 Mn at 2.57 Å and 2 Ag at 2.60 and 3.02 Å", "Cl2": "1 Mg at 2.53 Å, 1 Mn at 2.53 Å and 2 Ag at 2.60 and 3.04 Å"}, "shortest_distances_of_other_pairs_Å": {"Ag–Mn": 3.75, "Ag–Mg": 3.77}, "lowest_mixture_of_other_formulas": [{"formula": "AgCl", "space_group": "Fm-3m", "share_of_atoms": 0.4, "formation_energy_eV_per_atom": -0.63, "structure_is_from": "the Materials Project"}, {"formula": "MgCl2", "space_group": "R-3m", "share_of_atoms": 0.3, "formation_energy_eV_per_atom": -2.148, "structure_is_from": "the Materials Project"}, {"formula": "MnCl2", "space_group": "R-3m", "share_of_atoms": 0.3, "formation_energy_eV_per_atom": -1.637, "structure_is_from": "the Materials Project"}], "energy_above_that_mixture_meV_per_atom": 26}, "notes_on_the_results": {"notes": ["The lowest orders that were compared lie within 1 meV per magnetic atom of each other, so in this method the crystal would order only below about 10 K, if at all, unless other pairs of spins couple more strongly.", "Through its 6 Cl, Ag1 shares a face with 1 Mn, edges with 3 Mg, and corners with 6 Ag (Ag–Cl–Ag 116 to 117°) and 3 Mn. Through its 6 Cl, Ag2 shares a face with 1 Mg, edges with 3 Mn, and corners with 6 Ag (Ag–Cl–Ag 116 to 117°) and 3 Mg. Through its 6 Cl, Mg shares a face with 1 Ag, edges with 3 Ag, and corners with 3 Ag and 6 Mn. Through its 6 Cl, Mn shares a face with 1 Ag, edges with 3 Ag, and corners with 3 Ag and 6 Mg.", "Occupations of the d shells' natural orbitals, out of 1 for each spin, with U = 1.7 eV on Mn: Mn, majority 1.00 × 3, 0.99 × 2 and minority 0.09 × 2, 0.02 × 3."]}, "run_times": {"relaxation_and_ground_state": ["The learned potential PET-OMat, first guess at the structure, which DFT may not use (10 atoms): 7 s on 4 vCPUs (Intel Xeon).", "r²SCAN+U single point, 6 runs (spin-polarised): from 11 s (10 atoms, 3×3×3 k-mesh, light settings) to 33 s (20 atoms, 16 k-points, light settings) on 4 vCPUs (Intel Xeon), summing to 2.2 min.", "r²SCAN+U single point, 2 runs (spin-polarised): 18 s (10 atoms, 6×6×6 k-mesh) and 63 s (20 atoms, 108 k-points) on 16 vCPUs (Intel Xeon).", "r²SCAN+U relaxation (10 atoms, 50 k-points, spin-polarised, 5 steps): 13 s on 16 vCPUs (Intel Xeon).", "r²SCAN+U single point with band energies, 2 runs (20 atoms, 108 k-points, spin-polarised): 71 s (bands at 8 k-points) and 2.9 min (bands at 94 k-points) on 16 vCPUs (Intel Xeon).", "Together these used 1.7 vCPU-hours."]}}